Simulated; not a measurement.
{"formula": "AgVO3", "space_group": "Cm", "property": "point defect", "of": {"defect": "N on O's site", "site": ["O", "2a", 0.4279, 0, 0.8517]}, "method": {"name": "HSE06 supercell at one k-point, with the atoms held where r²SCAN left them after a search in PBEsol, and corrected for its size", "program": "VASP 6.6.1, with our DFT code for the band gap and the permittivities, and pydefect 0.10.1 for the correction", "known_error": "Only two deep acceptors' levels were checked, which were 0.06 and 0.13 eV deeper than measured."}, "notes": ["Only the nearest neighbours are listed, so longer bonds may be left out.", "In such a compound of V, HSE06's gap may be too wide as well as too narrow, and the levels' depths err with it.", "The remaining notes are on the crystal's structure and ground state.", "r²SCAN puts Cu's and Ag's filled d levels too high, so such a compound's gap is typically 0.8 to 1.5 eV too narrow, and can close."], "caution": "Some of these results are doubtful; see the notes after them.", "structure": {"cell": {"a": 18.106, "b": 3.553, "c": 8.012, "beta": 104.64}, "sites": [["Ag", "2a", 0, 0, 0], ["Ag", "2a", 0.0988, 0, 0.7311], ["Ag", "2a", 0.2973, 0, 0.9079], ["Ag", "2a", 0.5508, 0, 0.3697], ["V", "2a", 0.2294, 0, 0.4303], ["V", "2a", 0.4205, 0, 0.6383], ["V", "2a", 0.6772, 0, 0.0944], ["V", "2a", 0.8719, 0, 0.3021], ["O", "2a", 0.1428, 0, 0.4645], ["O", "2a", 0.2005, 0, 0.1529], ["O", "2a", 0.2894, 0, 0.6247], ["O", "2a", 0.3601, 0, 0.3651], ["O", "2a", 0.4279, 0, 0.8517], ["O", "2a", 0.5129, 0, 0.6302], ["O", "2a", 0.5852, 0, 0.104], ["O", "2a", 0.6712, 0, 0.8814], ["O", "2a", 0.7389, 0, 0.3607], ["O", "2a", 0.8126, 0, 0.1024], ["O", "2a", 0.8989, 0, 0.575], ["O", "2a", 0.9587, 0, 0.27]], "relaxed_in": "r²SCAN", "starting_structure": "a calculated one from the Materials Project"}, "values": {"host_band_gap_eV": 2.85, "stable_charges": null, "transition_levels": [{"charges": "+3/+2", "above_valence_band_eV": null, "below_conduction_band_eV": null}, {"charges": "+2/+1", "above_valence_band_eV": null, "below_conduction_band_eV": null}, {"charges": "+1/-1", "above_valence_band_eV": null, "below_conduction_band_eV": null}]}, "ground_state": {"method": "r²SCAN", "program": "our DFT code", "energy_above_hull_meV_per_atom": 0, "magnetic_order": "none"}, "notes_on_the_results": {"notes": ["Charges from +3 to −1 were calculated, in a supercell of 80 atoms whose images lie 10.5 Å apart. There, at one mean-value k-point, away from Γ, VASP relaxed 17 defect structures with PBEsol, and then, with r²SCAN, the best at each charge that the defect held. A relaxation stops, often at its first step in the second functional, once it is predicted to gain under 4 meV more in the first or 8 meV in the second, and that gain is counted. One that runs out of steps may have up to 50 meV left. The size correction (after Kumagai and Oba) uses a static permittivity of 11 to 22 by axis. Of three sites it is on the one that is lowest at a charge of −1, by 0.32 and 0.54 eV in PBEsol. Its other charges were started only there, and on another site its levels may differ. Of the twelve sites that O has, only three were calculated.", "VASP then ran HSE06 on four of the defect's structures and on the perfect cell, with the atoms held. Those are the states that were stable in r²SCAN or might become so, and the hybrid hasn't tested any other charge. The valence-band top is the perfect cell's highest level, moved by r²SCAN's step from its k-point to the true top, and the gap of 2.9 eV is HSE06's by our DFT code.", "As the Fermi level rises through the gap, the defect's charge seems to go from +3 to +2, then +1, then −1. (+3/+2) isn't settled, and came out 0.34 eV above the valence-band top and 2.51 eV below the conduction-band bottom. (+2/+1) isn't settled, and came out 0.85 eV above the valence-band top and 2.00 eV below the conduction-band bottom. (+1/−1) isn't settled: at a charge of 0, the search for a trapped hole found only one that has at most a quarter of its orbital on any one atom, and whose depth this method can't give. Such a carrier can still be a small polaron that one atom shares with its neighbours. By r²SCAN or r²SCAN+rVV10, with the self-interaction taken out, most that we examined had over two thirds of their orbital on seven atoms. Whatever that state's energy, the charges +1 and −1 cross 1.06 eV above the valence-band top and 1.79 eV below the conduction-band bottom, so the acceptor level is at least that deep. The charge of +1 may not be stable at all, since the state at a charge of 0 may lie lower.", "Counting from the valence-band top, the study from r²SCAN's energies, in the same gap, has (+3/+2) at 0.61 eV; (+2/−1) unsettled at 0.98 eV. Not all of that study's levels are settled.", "At a charge of −1, it has 1 V at 1.69 Å, where O had 1 V at 1.68 Å. At a charge of +1, it has 1 O at 1.40 Å and 1 V at 1.78 Å, where O had 1 V at 1.68 Å, and lies 0.8 Å off the site. At a charge of +2, with one unpaired electron and 74% of the atoms' spin on one V, one O and one N, it has 1 O at 1.33 Å and 1 V at 1.87 Å, where O had 1 V at 1.68 Å, and lies 0.8 Å off the site. At a charge of +3, it has 1 O at 1.30 Å, where O had 1 V at 1.68 Å (of which 1 V is now 2.12 Å away), and lies 0.4 Å off the site, and one O atom has moved 1.3 Å towards the defect's site.", "At a charge of +2, HSE06 leaves a force of 1.6 eV/Å, net of any in the perfect cell, on an atom, so that state might gain up to some tenths of an eV by relaxing."]}, "run_times": {"this_property": ["Our DFT code, r²SCAN single point (20 atoms, 60 k-points): 25 s on 4 vCPUs (AMD EPYC).", "Our DFT code, HSE06 single point with band energies (20 atoms, 60 k-points, bands at 4 k-points): 3.6 min on 16 vCPUs (AMD EPYC).", "Our DFT code, r²SCAN single point with band energies (20 atoms, 96 k-points, bands at 4 k-points): 27 s on 4 vCPUs (AMD EPYC).", "Our DFT code, r²SCAN DFPT Γ-point phonons, permittivity and Born charges with their ground state (20 atoms, 80 k-points, further k-points of its own for the field's response): 7 s on one H100 GPU.", "pydefect, finite-size charge corrections, 28 runs: 2 to 3 s each on 4 vCPUs, summing to 69 s.", "Its runs, timed or not, include those on the perfect crystal, and the semilocal search for the defect's structures."]}}